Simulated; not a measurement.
{"fragment": "AlH2(acac)", "formula": "AlC5H9O2", "abbreviations": {"acac": "acetylacetonate, C5H7O2"}, "face": "Co(0001)", "about": "Part of a network of reactions for the thermal atomic layer deposition of Co on itself. The slab was cut from the crystal at rev-vdW-DF2's lattice (a = 2.478, c = 4.003 Å), and is 6.0 Å thick, with its lowest 50% of atoms held. It's a magnet in rev-vdW-DF2, with up to 1.7 μB on an atom, and the learned potentials that proposed its structures take no spin. In rev-vdW-DF2's tests of this slab with Cl, CO and an adatom, a finer k-mesh than the energies' moved an energy of adsorption by up to 0.02 eV (1.2%), a wider cell (where the site was the same) by 0.01 eV (0.7%), and more held layers by 0.02 eV (0.9%), where the percentages are of those energies' mean size. r²SCAN+rVV10 makes the clean slab a stronger magnet than rev-vdW-DF2 does (1.80 μB an atom against 1.67), and can stand apart on it: counted from CH₄ and H₂, it puts a C atom 0.67 eV higher, against at most 0.13 on the pure metals without spin.", "method": "Plane-wave PAW DFT. rev-vdW-DF2 made the structures and vibrations, from starts that learned potentials proposed, and r²SCAN+rVV10, optB88-vdW and RPBE are single points on those structures. optB88-vdW is close kin to rev-vdW-DF2, so their agreement shows little, and RPBE has no dispersion, so it binds large fragments too weakly. A star marks what is adsorbed. Each fragment is alone in its cell on a clean face, where a film that grows is crowded and rough. Energies are electronic, with no zero-point energy unless they say so. The slab is Co64, with its lowest 32 atoms held, in a cell of 0.85 nm² by 25 Å, with a dipole correction. Its k-mesh is 2×2 shifted for structures and 3×3 shifted for energies, which are extrapolated from a Gaussian smearing of 0.2 eV. Each energy had a search for lower electronic states. rev-vdW-DF2's also tested for a magnet, and the other methods have spin only where it found one. Free molecules and solids were relaxed in rev-vdW-DF2 too, in cells and meshes of their own, and each method has one cutoff for them and the slab. Atoms count as bonded within 1.22 times the sum of their covalent radii plus 0.1 Å, and hollows of different stacking aren't told apart. Wavenumbers are with the slab held still, so by the reduced mass the stretch of a bond to one of its atoms is too low, by up to about half where that atom is much the lighter.", "search": "The learned potential PET-MAD relaxed 112 starts, which were made by docking it at random sites. It then tried 96 changes to the lowest. Another learned potential relaxed 144 more starts. DFT relaxed 6 of the proposed structures.", "known_errors": ["Against 9 binding energies of H, O and small molecules on Ru, Rh and Ir, derived from measurements, the mean absolute error was 0.33 eV (29% of the mean size) in rev-vdW-DF2, 0.49 (43%) in r²SCAN+rVV10, 0.33 (29%) in optB88-vdW and 0.29 (25%) in RPBE. In rev-vdW-DF2, all of them were too strong. RPBE's error is mostly that of NH₃ and two alkanes, which it binds too weakly or not at all. In rev-vdW-DF2, 7 differences between them of over 0.2 eV (0.61 on average) were 25% off, and 100% had the right sign. So rev-vdW-DF2 missed our pass mark (0.2 eV and 25%, with differences under 50% off and 85% right in sign). Trends between faces are barely tested. No measured case had a halogen, a precursor or a large ligand, or was on Mo or a compound.", "In all 26 whole reactions that were checked against tabulated enthalpies (of metal halides, carbonyls and RuO₄), all four methods put the way from the gaseous precursor to the film too far uphill, by a mean 1.6 to 1.9 eV a molecule (47% to 57% of the mean size). Their spread doesn't show this error, and how it's shared among the steps is unknown.", "A random 75 early fragments were searched again, about three times as hard and from another seed. In rev-vdW-DF2 that found a state over 0.1 eV lower (3% of a mean formation energy) in 6 of them, by at most 0.8 eV. The larger ones among them had had about 50 to 65 starts on PET-MAD, where later ones have 112."], "first_starts_that_became_something_else_on_PET-MAD": {"AlH(acac)* + H*": 65, "Al(acac)* + 2 H*": 23, "AlH(CH3C(O)CC(CH3)O)* + 2 H*": 10, "AlH(CH3C(O)CHC(CH2)O)* + 2 H*": 2, "others": 3}, "adsorption_energy_eV": {"reaction": "AlH2(acac)(g) → AlH2(acac)*", "rev-vdW-DF2": -1.93, "r²SCAN+rVV10": -2.02, "optB88-vdW": -1.83, "RPBE": 0.18, "range": "2.20 eV, 148% of their mean size (0.19 eV without RPBE)", "signs": "differ, but only by RPBE's"}, "formation_energy_eV": {"reaction": "Al(solid) + 5 CH4(g) + 2 H2O(g) → AlH2(acac)* + 7.5 H2(g)", "rev-vdW-DF2": 2.3, "r²SCAN+rVV10": 2.91, "optB88-vdW": 2.06, "RPBE": 5.37, "range": "3.31 eV, 105% of their mean size (0.85 eV without RPBE)", "signs": "agree"}, "desorption": {"about": "Whole, by detailed balance with an ideal gas, assuming that every collision sticks with no barrier, on 15 sites a nm². It may react sooner. The adsorbate's atoms vibrate harmonically on a rigid slab, with imaginary modes and those under 50 cm⁻¹ raised to that, which understates the entropy of what is loosely bound.", "°C": [200, 300, 400], "rev-vdW-DF2_zero_point_change_on_adsorbing_eV": -0.06, "free_energy_of_adsorption_at_10_Pa_eV": {"rev-vdW-DF2": [-0.48, -0.17, 0.14], "r²SCAN+rVV10": [-0.56, -0.25, 0.06], "optB88-vdW": [-0.37, -0.06, 0.25]}, "log10_rate_constant_per_s": {"rev-vdW-DF2": [-1.3, 2.3, 4.8], "r²SCAN+rVV10": [-2.1, 1.6, 4.2], "optB88-vdW": [-0.1, 3.3, 5.6], "range": [2.0, 1.7, 1.4]}, "unbound_at_this_structure_or_too_weakly_bound_for_a_rate_in": ["RPBE"]}, "in_rev-vdW-DF2": {"bonded": "Al to 3 Co; C to 1 Co (×2); O to 1 Co; H to 1 Co (×2)", "bonds_to_the_slab_Å": {"Al1–Co(s)": [2.39, 2.4, 2.49], "C8–Co(s)": [2.29], "C10–Co(s)": [2.01], "O15–Co(s)": [2.12], "H16–Co(s)": [1.68], "H17–Co(s)": [1.57]}, "own_bonds_Å": {"C2–C6": 1.5, "Al1–O7": 1.8, "C6–O7": 1.32, "C6–C8": 1.41, "C8–C10": 1.49, "C10–C11": 1.52, "Al1–O15": 1.9, "C10–O15": 1.43, "Al1–H16": 1.77, "Al1–H17": 1.92}, "bader_charge_e": -0.19, "bader_charges_e": {"Al1": 2.27, "C2": 0.02, "C6": 0.65, "O7": -1.32, "C8": -0.15, "C10": 0.34, "C11": 0.03, "O15": -1.2}, "work_function_eV": {"clean": 5.21, "with_it": 4.12}, "d_band_centre_of_the_bonded_atoms_when_clean_eV": -1.39, "moment_of_the_cell_μB": {"clean": 106.89, "with_it": 104.89}, "largest_move_of_a_slab_atom_Å": 0.16, "wavenumbers_cm-1": "73 77 103 127 152 161 183 216 220 260 264 316 330 375 398 412 457 513 547 577 626 653 681 757 786 892 942 992 995 1002 1005 1043 1158 1185 1281 1333 1337 1352 1399 1408 1410 1415 1453 1585 2886 2935 2965 2987 3013 3033 3043", "poses_and_their_eV_above_it_on_the_structures_mesh": [["Al to 3 Co; C to 1 Co (×2); O to 1 Co; H to 1 Co (×2)", 0.0], ["Al to 4 Co; C to 1 Co (×2); O to 1 Co; H to 1 Co (×2)", 0.08], ["Al to 3 Co; C to 1 Co (×2); C to 2 Co; H to 1 Co (×2)", 0.17]], "structure_Å": "Al1 0.00 0.00 1.89; C2 -0.98 -3.52 3.54; H3 -0.04 -3.92 3.13; H4 -1.80 -4.22 3.34; H5 -0.84 -3.40 4.63; C6 -1.25 -2.17 2.94; O7 -0.28 -1.29 3.12; C8 -2.47 -1.89 2.29; H9 -3.27 -2.62 2.49; C10 -2.94 -0.52 1.95; C11 -3.95 0.06 2.92; H12 -4.28 1.06 2.60; H13 -4.84 -0.59 2.99; H14 -3.49 0.14 3.93; O15 -1.85 0.38 1.75; H16 0.30 1.73 1.75; H17 1.81 -0.56 1.57; Co(s) -1.13 -0.52 -0.16; Co(s) 1.42 -0.56 0.05; Co(s) 0.22 1.69 0.08; Co(s) -2.30 -2.66 0.14; Co(s) -3.62 -0.57 0.06; Co(s) -2.32 1.61 0.08"}, "doubts": ["Some of these results are doubtful; see the notes after them."], "notes_on_the_results": {"doubts": ["In DFT 1 of its 6 starts didn't stay whole, and the lowest of those became AlH(acac)* + H*, so this minimum may be a high and short-lived one, whose energy is no guide to how strongly the face binds it."]}, "run_times": ["a search for a fragment's poses with the learned potential PET-MAD (81 atoms): 1,581 s on 16 vCPUs (Intel Xeon).", "relaxations with a learned potential, and not DFT (81 atoms): 40 s on one shared H100.", "rev-vdW-DF2 relaxation of a slab, 7 runs (64 to 81 atoms): 82 to 836 s each on 16 vCPUs (AMD EPYC, Intel Xeon).", "rev-vdW-DF2 single point on a slab, with a search for lower electronic states, 4 runs (64 to 81 atoms): 125 to 627 s each on 16 vCPUs (AMD EPYC, Intel Xeon).", "r²SCAN+rVV10 single point on a slab, with a search for lower electronic states, 2 runs (64 to 81 atoms): 301 to 427 s each on 16 vCPUs (AMD EPYC).", "optB88-vdW single point on a slab, with a search for lower electronic states, 2 runs (64 to 81 atoms): 136 to 421 s each on 16 vCPUs (AMD EPYC).", "RPBE single point on a slab, with a search for lower electronic states, 2 runs (64 to 81 atoms): 103 to 147 s each on 16 vCPUs (AMD EPYC).", "rev-vdW-DF2 force constants of an adsorbate by finite differences in the DFT code, 3 runs (81 atoms): 540 to 1,764 s each on 16 vCPUs (AMD EPYC, Intel Xeon)."]}